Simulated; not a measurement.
{"formula": "SrCuGaF6", "space_group": "C2", "property": "spin–orbit splittings at the band edges", "method": {"name": "r²SCAN with spin–orbit coupling", "program": "dft", "known_error": "In our tests on 11 semiconductors with no atom heavier than tellurium, r²SCAN's split-off energies were typically 5% under the measured ones (in Carrier and Wei, arXiv:cond-mat/0403409), while its gaps are usually too narrow, and its spin splittings have had only one test against measurement (Sakano et al., arXiv:1205.3005)."}, "notes": ["The bands, and so the gap, were made self-consistent with spin–orbit coupling, with no atom moved.", "Coordinates of k are in the reciprocal axes of the conventional cell.", "The remaining notes are on the crystal's structure and ground state.", "r²SCAN puts Cu's and Ag's filled d levels too high, so such a compound's gap is typically 1 to 2 eV too narrow, and can close."], "structure": {"cell": {"a": 5.4, "b": 9.529, "c": 5.029, "beta": 92.37}, "sites": [["Sr", "2a", 0, 0, 0], ["Cu", "2b", 0, 0.3343, 0.5], ["Ga", "2b", 0, 0.673, 0.5], ["F", "4c", 0.1687, 0.5364, 0.3066], ["F", "4c", 0.1676, 0.8202, 0.3128], ["F", "4c", 0.24, 0.1802, 0.2406]], "relaxed_in": "r²SCAN", "starting_structure": "a calculated one from the Alexandria database"}, "values": {"r²SCAN_gap_without_the_coupling_eV": 1.23, "r²SCAN_gap_with_the_coupling_eV": 1.21, "valence_top_at": "zone-boundary point k = (0, 1, 0)", "conduction_bottom_at": "Γ", "valence_spin_splitting_meV": 0, "valence_spin_splitting_coefficient_α_eV_Å": "under 0.05", "conduction_spin_splitting_meV": 0, "conduction_spin_splitting_coefficient_α_eV_Å": "under 0.05"}, "ground_state": {"method": "r²SCAN", "program": "dft", "energy_above_hull_meV_per_atom": 119, "magnetic_order": "none"}, "notes_on_the_results": {"notes": ["Without the coupling, neither edge is a threefold level that lies clear of the other bands, so no split-off energy is given.", "Spins at the valence edge: the band's two branches lie within 1 meV of each other. Near the zone-boundary point k = (0, 1, 0) they have no splitting that is linear in k, or one with a coefficient under 0.05 eV Å.", "Spins at the conduction edge: the band's two branches lie within 1 meV of each other. Near Γ they have no splitting that is linear in k, or one with a coefficient under 0.05 eV Å."]}, "run_times": {"this_property": ["r²SCAN+SOC single point with band energies (9 atoms, 80 k-points, with a search for the band edges over many further k-points): 13 s on 16 vCPUs (AMD EPYC)."]}}